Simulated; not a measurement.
{"formula": "Ag3(PF6)F2", "space_group": "C222", "property": "piezoelectric response", "method": {"name": "r²SCAN+rVV10, from the Berry phases and stresses of strained cells, the Born charges and the vibrations at Γ, at 0 K, with the response to a field in r²SCAN", "program": "dft", "known_error": "In our tests of r²SCAN on three crystals like wurtzite, d₃₃ was 2 to 20% from the measured one, and a soft crystal's coefficients, or those whose electrons' and atoms' parts largely cancel, can be much further off."}, "notes": ["The remaining notes are on the crystal's structure and ground state.", "r²SCAN+rVV10 puts Cu's and Ag's filled d levels too high, so such a compound's gap is typically 1 to 2 eV too narrow, and can close."], "caution": "The crystal's structure or ground state is in some doubt; see the notes after the results.", "structure": {"cell": {"a": 5.476, "b": 7.433, "c": 8.818}, "sites": [["Ag", "2a", 0, 0, 0], ["Ag", "4k", 0.25, 0.25, 0.7929], ["P", "2d", 0, 0, 0.5], ["F", "4g", 0, 0.2865, 0], ["F", "4h", 0, 0.2149, 0.5], ["F", "8l", 0.2099, -0.0032, 0.6307]], "relaxed_in": "r²SCAN+rVV10", "starting_structure": "a calculated one from the Alexandria database"}, "values": {"largest_longitudinal_e_C_per_m2": null, "largest_longitudinal_d_pC_per_N": null, "largest_shear_d_pC_per_N": null, "size_of_hydrostatic_d_pC_per_N": null, "largest_longitudinal_g_mV_m_per_N": null, "largest_thickness_coupling_k2_percent": null, "largest_shear_thickness_coupling_k2_percent": null, "largest_clamped_film_e31f_C_per_m2": null, "largest_harvesting_figure_GPa": null, "e_C_per_m2": null, "d_pC_per_N": null}, "ground_state": {"method": "r²SCAN+rVV10", "program": "dft", "energy_above_hull_meV_per_atom": 115, "magnetic_order": "none"}, "notes_on_the_results": {"notes": ["No reliable coefficients were found. A vibration at Γ is imaginary, at 55i cm⁻¹, so in r²SCAN+rVV10 the crystal would distort, unless zero-point motion or heat holds it. The response to a strain is given only at a minimum. That vibration's kinetic energy is 83% F and 17% Ag. Moving the atoms along the vibration at 55i cm⁻¹ would lower the space group to C2.", "The remaining notes are on the crystal's structure and ground state.", "The crystal's relaxation moved far from the starting structure.", "The crystal's strongest bonds, judged by their lengths, formed layers before its relaxation, and now form a three-dimensional network."]}, "run_times": {"this_property": ["r²SCAN+rVV10 finite-difference Γ-point phonons with their ground state (12 atoms, 96 k-points): 70 s on 16 vCPUs (AMD EPYC).", "r²SCAN DFPT permittivity and Born charges with their ground state (12 atoms, 96 k-points, further k-points of its own for the field's response): 26 s on 16 vCPUs (AMD EPYC).", "Together these used 26 vCPU-minutes."]}}